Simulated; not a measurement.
{"film": "Mo5Si3", "face": "Mo₅Si₃(110)", "precursor": "MoH2Cp2", "co_reactants": ["SiH2I2"], "abbreviations": {"CpH": "cyclopentadiene, C5H6", "Cp": "cyclopentadienyl, C5H5"}, "about": "A calculated cycle of thermal atomic layer deposition (ALD), in growth on one face of the film itself, so it says nothing of nucleation on another material. Its values are calculated, and use a measurement only where they say so. The precursor and the process may never have been tried, and volatility wasn't calculated. * marks an adsorbed species, (g) a gas and (s) a solid. Formulas show which atoms are joined, and no multiple bonds.", "caveat": "In rev-vdW-DF2's tests of this slab with Cl, CO and an adatom, a finer k-mesh than the energies' moved an energy of adsorption by up to 0.01 eV (0.7%), a wider cell (where the site was the same) by 0.010 eV (0.5%), and more held layers by 0.11 eV (5.8%), where the percentages are of those energies' mean size.", "series": ["Thermal ALD on Mo₅Si₃(110) with SiH2I2, in which the metal's precursor changes", "Thermal ALD on Mo₅Si₃(110) from MoH2Cp2, in which the co-reactant changes", "Thermal ALD from MoH2Cp2 and SiH2I2, in which the film or its face changes"], "conditions": "MoH2Cp2 at 10 Pa for 2 s, then SiH2I2 at 100 Pa for 10 s, each followed by 5 s in vacuum.", "method": {"slab": "The slab was cut from the crystal at rev-vdW-DF2's lattice (a = 9.661, c = 4.905 Å), and is 6.8 Å thick, with its lowest 39% of atoms held and Si outermost. In rev-vdW-DF2 it had the lowest surface energy of 18 endings of 3 low-index faces that aren't polar, each in its smallest cell, at chemical potentials midway between those of the film's equilibria with its two neighbouring solids.", "dft": "Plane-wave PAW DFT in our DFT code. Each adsorbed fragment and each step was calculated alone on a slab about 11 to 14 Å wide. Learned potentials proposed poses and paths, and rev-vdW-DF2 gave the structures and the adsorbates' harmonic vibrations. r²SCAN+rVV10, optB88-vdW and RPBE are single points on those. optB88-vdW is close kin to rev-vdW-DF2, so their agreement shows little. RPBE has no dispersion, and can leave a molecule unbound on those structures, which acts as a false barrier to its landing, so its kinetics means little for bulky precursors.", "network": "The steps were listed by rule: the loss of each ligand, the scissions of small fragments, chosen transfers of H and of ligands, and the ways to volatile products. A step outside that list may be faster. A metal complex or silane that any of our cycles doses is taken only in the pose in which it lands, even where a step makes it on the face. Some have a form that is lower by 0.2 to about 2 eV, so such a step can be far too slow. A larger ligand breaks down only by the one or two routes that a rough search with the learned potential PET-MAD found easiest, and takes H in one order. That choice matters: for one Ru precursor, adding other cycles' carbon fragments cut the growth 7 to 600 times, and the precursor's own deposition thousands of times.", "rates": "Harmonic transition-state theory, on the adsorbates' own modes less a saddle's lowest, with those under 50 cm⁻¹ raised to that, and ideal gases with their full entropy. There's no tunnelling, and equivalent paths count once. Diffusion and a molecule's landing in its adsorbed state are assumed to have no barrier. An atom joins or leaves a solid, with no barrier, as a bare adatom. On a flat face a lone one usually lies well above the solid, so the last ligand may leave more easily at a real step or island. A metal atom can also do so with one of the face's O, as at a kink, and in a further run with one halogen. Either can give etching, which may or may not be real. Where DFT's layers of a compound film's own elements, or of Al or Zn, gather into islands, atoms also pass straight between those and the solids, which can speed etching as well as growth, though a step's values are a lone adatom's. Other atoms first have to leave theirs.", "simulation": "Our own mean-field rate equations, with 15 sites a nm² and nothing fitted to measurements, ran from the clean face for up to 100 cycles. Residues can go on building up for thousands, so even a growth that isn't marked as still changing may later fall, or stop. By-products never return, one with a metal, Si or B but no C or H leaves no faster than its vapour pressure in that functional allows (where it isn't also a reactant, and the calculated solids and 100 Pa of O2 can make it up; RPBE's is often many powers of ten above the others', and can give false etching), and the face keeps its structure. In a cycle, residues stay on top and block the face, and a solid that their chemical potentials favour is only noted. The precursor was also run by itself, on the steps that all its cycles on this face share, and once more with its metal's carbides, nitrides, oxides and phosphides free to grow and one atomic layer of the film within reach. Any carbon of its own can also become graphite, with no barrier, in a third such run, and in no other. In those three its own O, and its N except on a nitride, are crowded as its other fragments are. No other solid has a surface of its own, so the model can miss the growth of an oxide that ends a real window. The cycles ended sooner only where they repeated exactly, or were very slow to integrate. Any others are marked as still changing if their deposit varied by over 5% plus 0.005 atoms a nm² in the last 30, unless they swing. A swing's mean can depend on the time steps. The metal and each calculated compound of the film's two elements can grow, with no barrier to nucleation or to mixing, though a bare metal atom reaches a compound only through its pure solid, and one atomic layer of the earlier film can react in each cycle, or in the whole of a reactant's run by itself. Many windows rest on that depth. Si or B that nothing takes up stays adsorbed, so its dose limits itself by assumption. Bare foreign adatoms that are under 1e-20 a site name no solid, unless the face also holds islands of them, or bare carbon chains.", "crowding": "A fragment's binding weakens as in DFT's layers of it, or of one with the same two or more atoms other than H, and steeply beyond the densest, which a small cell can make too sharp for a large ligand. Any other, and NH3, is raised by the layer's spreading pressure times its van der Waals footprint, and if it's volatile by at most its binding. Any attraction in DFT's layers is left out, unless single atoms gather into islands. A gas with a calculated vapour pressure counts as volatile above 1e-4 Pa, a sharp switch that can itself start or stop the growth. Only this cycle's own layers lend their curves, so another cycle on this face may crowd the same fragment differently. A molecule that may lie on top of the layer takes almost no room, so one that evaporates slowly can pile up past a layer. A metal complex's saddle is raised as its reactants are, and any other by the mean of its two sides. There are no hydrogen bonds between unlike species, so NH3 and H2O are hindered too much. In 5678 of our rev-vdW-DF2 calculations of a fragment or a saddle in a layer of another, made after this rule was chosen, the mean rise was 0.52 eV, and 0.80 eV by this rule, whose mean error was 0.50 eV (77% of the rises' mean size). 40% of those layers were of O, CO, Cl or F, and 75% on pure metals. A full layer can jam, since a step's products need their whole size in it, which can give a false lack of growth. Growth can be very sensitive to those sizes: making one residue 7% smaller cut one cycle's a hundredfold, and giving fragments that differ only in H their own sizes, in place of one, moved some onsets by over 200 K, in several functionals alike. The model also assumes that H crowds only H, that bare metal atoms crowd only each other, that a co-reactant's own O, N, halogen, Si, B, Al or Zn species crowd only each other (but for O beside a halide or oxide precursor), and that all the rest crowd each other. In DFT's layers those groups do crowd each other. The assumption stands in for a real layer's defects and for reactions on top of it, so the groups' amounts can add up to more than a real face holds. One further run has a single group. Where a layer was calculated in two cells, and its lone fragment binds more strongly in the wider one than in the narrower, that gain is left out, as is any smaller repulsion."}, "checks_against_measurements": ["This model missed our pass mark against published processes (70% of each outcome right, and temperatures within 50 K, better than guessing their median and 75% in order). So did an earlier version, whose cases guided its changes. It ran at its own doses, on flat faces, and is fitted to no case, but wasn't built blind to any. Growth counted, self-limited or not, at any temperature that the paper tried, unless one foreign solid stayed favoured. The figures are rev-vdW-DF2's. Its new cases are too few for a pass. Of 6 processes that grew the metal, it grew it in 3, but all of those are just old cases with one more dose. In 6 that grew an oxide or a nitride, it grew no metal, but nothing else either. For 7 precursors, its temperatures of decomposition were a mean 219 K from the published ones (42% of the absolute temperature; +162 K with its sign), or 120 K (23%; +40 K) if their carbon can become graphite, against 85 K for guessing their median. Many of the published ones are only upper bounds, and one is disputed. On the old cases, which are no test of the changes, it grew the metal in 19 of the 24 that did (RPBE in 4, and rev-vdW-DF2 in 2 if every adsorbate crowds every other), and wrongly in 3 of the 11 that didn't. It was off by 78 K (16%; +58 K) in 18 lowest reported temperatures of growth, against 47 K for guessing, and by 267 K (50%; +255 K) in 8 of decomposition, or 126 K (24%; +37 K) with graphite, against 86 K. Temperatures outside 50 to 650 °C count as those ends, and without graphite 9 of the 15 precursors didn't decompose below 650 °C. Most of the processes that grew the metal burn the ligands of Ru, Rh or Ir, and none confirms the model's growth from a chloride, or of a silicide or an aluminide.", "The model also missed our pass mark on published processes for Co, Cu, Ni, Pt, W and four nitrides, with no silicide or aluminide among them. They were listed beforehand, but the model was then changed after runs on closely related cycles, and a few weren't calculated. In rev-vdW-DF2 it grew the metal in 13 of 15 that did (7 if every adsorbate crowds every other, and 4 in RPBE), though two of those were only a Cu precursor's own decomposition. The count stayed at 13 until more of nitrogen's steps were added, which made it 14, but that came after these results had been seen, so the gain is no test. It grew the metal in just 2 of 12 more that had been set aside as poorer tests. It grew a conducting nitride in 2 of 10 that did, and only from 450 °C. Of 28 that gave an oxide, another nitride or nothing, it wrongly grew the conductor in 11 (4 with that crowding), and nothing in 14. With O₂ or O₃ as the only co-reactant, all 12 processes of Co, Cu, Ni and W really gave oxides, but it gave the metal in 7. It was off by a mean 122 K (23% of the absolute temperature; +89 K with its sign) in 11 lowest reported temperatures of growth, most of all on the nitrides, against 79 K for guessing their median. In 11 temperatures of decomposition, many only bounds and none on Cu or Ni, it was off by 264 K (51%; +264 K), or 135 K (26%; +84 K) with graphite, against 66 K. Those figures count as 650 °C the 2 that didn't grow below that, and the 7 that didn't decompose (1 with graphite).", "Against the tabulated enthalpies of 26 whole reactions of 12 precursors (halides, carbonyls and RuO₄), for each molecule of precursor, the mean absolute error was 1.57 eV (47% of the mean size) in rev-vdW-DF2, 1.59 (47%) in r²SCAN+rVV10, 1.94 (57%) in optB88-vdW and 1.76 (52%) in RPBE. Every one was too far uphill in every method, so the methods' spread doesn't show this error. VASP repeated three of them in all but RPBE, and was a further 0.05 to 0.36 eV uphill (2% to 13% of the error). In rev-vdW-DF2, 93 differences between them of over 0.3 eV (5.1 on average) were 15% off, and 95% had the right sign. So rev-vdW-DF2 missed our pass mark (0.5 eV and 15%). For 3 that burn two precursors' ligands, the mean absolute error was 5.53 eV (8.9% of the mean size) in rev-vdW-DF2, 4.46 (7.1%) in r²SCAN+rVV10, 5.67 (9.1%) in optB88-vdW and 4.88 (7.8%) in RPBE. So rev-vdW-DF2 missed our pass mark (the same).", "Against 15 barriers of small molecules on Ru, Rh, Ir and NiAl, derived from measurements (three are those of functionals that match molecular beams, one of them RPBE), the mean absolute error was 0.41 eV (46% of the mean size) in rev-vdW-DF2, 0.50 (55%) in r²SCAN+rVV10, 0.35 (39%) in optB88-vdW and 0.16 (18%) in RPBE. On average rev-vdW-DF2 put the 7 from the gas 0.56 eV (77%) too low, the 5 splittings on the surface 0.29 eV (31%) too low and the 3 recombinations 0.28 eV (22%) too high. In rev-vdW-DF2, 29 differences between them of over 0.2 eV (0.87 on average) were 58% off, and 86% had the right sign. So rev-vdW-DF2 missed our pass mark (0.2 eV and 25%, with differences under 50% off and 85% right in sign). RPBE met it. Trends between faces are barely tested. No measured case had a halogen, a precursor or a large ligand, or was on Mo or a silicide.", "Against 9 binding energies of H, O and small molecules on Ru, Rh and Ir, derived from measurements, the mean absolute error was 0.33 eV (29% of the mean size) in rev-vdW-DF2, 0.49 (43%) in r²SCAN+rVV10, 0.33 (29%) in optB88-vdW and 0.29 (25%) in RPBE. In rev-vdW-DF2, all of them were too strong. RPBE's error is mostly that of NH₃ and two alkanes, which it binds too weakly or not at all. In rev-vdW-DF2, 7 differences between them of over 0.2 eV (0.61 on average) were 25% off, and 100% had the right sign. So rev-vdW-DF2 missed our pass mark (0.2 eV and 25%, with differences under 50% off and 85% right in sign). Trends between faces are barely tested. No measured case had a halogen, a precursor or a large ligand, or was on Mo or a compound."], "this_network": {"fragments": 82, "steps": {"with a saddle": 109, "with no saddle on their lowest proposed path": 2, "with an estimated top": 6, "dropped, since a fragment of theirs falls apart by itself": 1}, "layers": 13}, "how_steps_are_given": "Each functional's list is the reaction energy and the barrier (electronic, in eV), and log10 of the rate constant per second at 200, 300 and 400 °C. All are for the bare face, and count from reactants that lie apart, so crowding changes them. A rate is the constant times each reactant's coverage, and a landing's is for one site at its dose's pressure. The bonds and the prefactor are rev-vdW-DF2's, and the prefactor goes with the electronic barrier at 300 °C. The lists of fastest steps rank only scissions, chosen transfers and desorption, and not additions or most other reverse steps, which may be faster.", "cycle": {"simulation": "rev-vdW-DF2's at 400 °C", "outcome": "no growth of Mo5Si3, with solid SiC favoured", "route": "A closed route for one unit of film, which doesn't run at any useful rate. It's pieced together from the commonest steps in any of that simulation's cycles, with a preference for taking up a co-reactant and for ordinary by-products.", "net": {"reaction": "5 MoH2Cp2(g) + 6 SiH2I2(g) → Mo5Si3(s) + 10 CpH(g) + 3 SiI4(g) + 6 H2(g)", "electronic energy, and free energy at 200, 300 and 400 °C with each gas at 1 bar, in eV": {"rev-vdW-DF2": [-2.59, -7.63, -8.72, -9.78], "r²SCAN+rVV10": [-1.92, -6.96, -8.05, -9.11], "optB88-vdW": [-2.18, -7.21, -8.3, -9.37], "RPBE": [-3.28, -8.32, -9.41, -10.47]}, "agreement": "The functionals agree on the sign at 300 °C, where they differ by up to 1.36 eV, or 16% of its mean size.", "by_other_methods": {"about": "Enthalpy at 298 K, partly from measurement. The gases and the solid's free atoms are in each method, in Gaussians, with rev-vdW-DF2's vibrations. The atoms condense by their elements' measured enthalpies of sublimation (CRC Handbook, 2000), and a compound forms from its elements in rev-vdW-DF2. It has no spin–orbit coupling, whose lowering of a heavy atom would put deposition further downhill. No rate or simulation uses it. Against the tabulated enthalpies of 12 reductions of gaseous halides and oxides by H₂, the mean absolute error was 0.46 eV (20% of the mean size) in ωB97M-V, 0.55 (23%) in ωB97M(2) and 0.35 (15%) in CCSD(T). So ωB97M-V missed our pass mark (0.5 eV and 15%). On the 26 reactions by which the slabs' methods were checked, the mean absolute error was 0.72 eV (21% of the mean size) in ωB97M-V, 0.85 (25%) in ωB97M(2) and 0.32 (9.4%) in CCSD(T). On the 3 that burn ligands, the mean absolute error was 1.68 eV (2.7% of the mean size) in ωB97M-V, 1.68 (2.7%) in ωB97M(2) and 0.32 (2.1%) in CCSD(T) (on the 1 that gave a value). No scored case had Rh or Ir.", "enthalpy_at_25_°C_eV": {"CCSD(T)": -4.09, "ωB97M-V": -5.26, "ωB97M(2)": -2.17}}}, "doses": [{"dose": "MoH2Cp2", "sum": "5 MoH2Cp2(g) + 3 Si* → Mo5Si3(s) + 10 CpH(g)", "steps": [{"step": "MoH2Cp2(g) → MoH2Cp2*", "times": "5", "rev-vdW-DF2": [-1.57, 0.0, 3.7, 3.7, 3.7], "r²SCAN+rVV10": [-1.71, 0.0, 3.7, 3.7, 3.7], "optB88-vdW": [-1.64, 0.0, 3.7, 3.7, 3.7], "RPBE": [0.1, 0.1, -2.8, -2.5, -2.2]}, {"step": "MoH2Cp2* → MoH2(Cp)* + (Cp)*", "times": "5", "note": "Its top is the highest of several saddles.", "rev-vdW-DF2": [-1.49, 0.31, 10.8, 11.2, 11.6], "r²SCAN+rVV10": [-1.53, 0.36, 10.2, 10.8, 11.2], "optB88-vdW": [-1.34, 0.3, 10.9, 11.3, 11.6], "RPBE": [-1.46, 0.28, 11.1, 11.5, 11.8], "bonds_at_the_saddle": "Mo–C 2.66 Å", "log10_prefactor": 14.0}, {"step": "MoH2(Cp)* → MoH(Cp)* + H*", "times": "5", "rev-vdW-DF2": [-0.32, 0.03, 13.0, 13.1, 13.1], "r²SCAN+rVV10": [-0.36, 0.03, 13.0, 13.1, 13.1], "optB88-vdW": [-0.34, 0.04, 13.0, 13.0, 13.0], "RPBE": [-0.33, 0.04, 13.0, 13.0, 13.0], "bonds_at_the_saddle": "Mo–H 2.08 Å", "log10_prefactor": 13.4}, {"step": "MoH(Cp)* → Mo(Cp)* + H*", "times": "5", "rev-vdW-DF2": [-0.08, 0.07, 12.6, 12.7, 12.8], "r²SCAN+rVV10": [-0.11, 0.06, 12.7, 12.8, 12.8], "optB88-vdW": [-0.09, 0.08, 12.5, 12.7, 12.7], "RPBE": [-0.11, 0.08, 12.5, 12.7, 12.7], "bonds_at_the_saddle": "Mo–H 2.15 Å", "log10_prefactor": 13.4}, {"step": "Mo(Cp)* → Mo(cyclo[CCHCHCHCH])* + H*", "times": "5", "rev-vdW-DF2": [0.58, 1.45, -1.6, 0.8, 2.5], "r²SCAN+rVV10": [0.58, 1.54, -2.6, 0.0, 1.8], "optB88-vdW": [0.66, 1.56, -2.8, -0.2, 1.7], "RPBE": [0.93, 1.68, -4.1, -1.2, 0.8], "bonds_at_the_saddle": "C–H 1.54 Å", "log10_prefactor": 13.5}, {"step": "Mo(cyclo[CCHCHCHCH])* → Mo* + cyclo[CCHCHCHCH]*", "times": "5", "note": "Its top is the highest of several saddles.", "rev-vdW-DF2": [1.7, 2.64, -15.1, -10.2, -6.8], "r²SCAN+rVV10": [1.7, 2.92, -18.1, -12.7, -8.9], "optB88-vdW": [1.6, 2.5, -13.6, -9.0, -5.7], "RPBE": [1.47, 2.74, -16.2, -11.1, -7.6], "bonds_at_the_saddle": "Mo–C 4.39 Å", "log10_prefactor": 13.0}, {"step": "cyclo[CCHCHCHCH]* + H* → (Cp)*", "times": "5", "rev-vdW-DF2": [0.32, 1.02, 2.4, 4.2, 5.6], "r²SCAN+rVV10": [0.43, 1.2, 0.5, 2.7, 4.2], "optB88-vdW": [0.31, 1.09, 1.7, 3.7, 5.1], "RPBE": [0.31, 1.26, -0.1, 2.1, 3.8], "bonds_at_the_saddle": "C–H 1.70 Å", "log10_prefactor": 13.3}, {"step": "(Cp)* + H* → CpH*", "times": "10", "rev-vdW-DF2": [-0.34, 0.63, 6.4, 7.6, 8.4], "r²SCAN+rVV10": [-0.39, 0.64, 6.2, 7.5, 8.3], "optB88-vdW": [-0.31, 0.66, 6.1, 7.3, 8.2], "RPBE": [-0.29, 0.59, 6.9, 8.0, 8.7], "bonds_at_the_saddle": "C–H 1.57 Å", "log10_prefactor": 13.1}, {"step": "CpH* → CpH(g)", "times": "10", "rev-vdW-DF2": [1.69, 1.69, 1.2, 4.2, 6.3], "r²SCAN+rVV10": [1.85, 1.85, -0.6, 2.7, 5.0], "optB88-vdW": [1.62, 1.62, 1.9, 4.8, 6.8], "RPBE": [0.48, 0.48, 13.0, 13.1, 13.1], "log10_prefactor": 19.0}, {"step": "Mo* → Mo(s)", "times": "5", "reaction_energy_eV": {"rev-vdW-DF2": -1.62, "r²SCAN+rVV10": -1.6, "optB88-vdW": -1.6, "RPBE": -1.41}}, {"step": "3 Mo(s) + Si* → Mo3Si(s)", "times": "5/3", "reaction_energy_eV": {"rev-vdW-DF2": -1.43, "r²SCAN+rVV10": -1.61, "optB88-vdW": -1.33, "RPBE": -1.43}}, {"step": "5/4 Mo3Si(s) + Si* → 3/4 Mo5Si3(s)", "times": "4/3", "reaction_energy_eV": {"rev-vdW-DF2": -0.93, "r²SCAN+rVV10": -1.01, "optB88-vdW": -0.9, "RPBE": -0.94}}]}, {"dose": "SiH2I2", "sum": "6 SiH2I2(g) → 3 SiI4(g) + 6 H2(g) + 3 Si*", "steps": [{"step": "SiH2I2(g) → SiH2I2*", "times": "6", "rev-vdW-DF2": [-2.07, 0.0, 4.7, 4.6, 4.6], "r²SCAN+rVV10": [-2.1, 0.0, 4.7, 4.6, 4.6], "optB88-vdW": [-1.99, 0.0, 4.7, 4.6, 4.6], "RPBE": [-0.53, 0.0, 4.7, 4.3, 3.8]}, {"step": "SiH2I2* → SiHI2* + H*, with no saddle by assumption", "times": "6", "note": "Many starts of SiH2I2* fell apart as they relaxed on the learned potential PET-MAD, so the simulation lets it split and rejoin with no saddle, beside any path that has one. DFT didn't test that.", "reaction_energy_eV": {"rev-vdW-DF2": -0.4, "r²SCAN+rVV10": -0.47, "optB88-vdW": -0.44, "RPBE": -0.8}}, {"step": "SiHI2* → SiI2* + H*", "times": "6", "rev-vdW-DF2": [-0.18, 0.65, 6.6, 7.8, 8.6], "r²SCAN+rVV10": [-0.18, 0.69, 6.2, 7.5, 8.4], "optB88-vdW": [-0.18, 0.65, 6.7, 7.9, 8.7], "RPBE": [-0.16, 0.68, 6.3, 7.6, 8.4], "bonds_at_the_saddle": "Si–H 2.77 Å", "log10_prefactor": 13.6}, {"step": "SiI2* → SiI* + I*", "times": "3", "rev-vdW-DF2": [-0.65, 0.3, 9.2, 9.8, 10.2], "r²SCAN+rVV10": [-0.7, 0.34, 8.8, 9.5, 9.9], "optB88-vdW": [-0.6, 0.32, 9.0, 9.6, 10.0], "RPBE": [-0.59, 0.31, 9.1, 9.7, 10.1], "bonds_at_the_saddle": "Si–I 2.77 Å", "log10_prefactor": 12.4}, {"step": "SiI* → Si* + I*", "times": "3", "rev-vdW-DF2": [-0.4, 0.46, 7.7, 8.6, 9.2], "r²SCAN+rVV10": [-0.39, 0.61, 6.1, 7.3, 8.1], "optB88-vdW": [-0.33, 0.43, 8.1, 8.9, 9.4], "RPBE": [-0.23, 0.66, 5.6, 6.8, 7.7], "bonds_at_the_saddle": "Si–I 4.07 Å", "log10_prefactor": 12.6}, {"step": "SiI2* + I* → SiI3*", "times": "3", "rev-vdW-DF2": [0.9, 0.94, 2.9, 4.6, 5.9], "r²SCAN+rVV10": [1.15, 1.23, -0.2, 2.1, 3.7], "optB88-vdW": [0.99, 1.05, 1.7, 3.7, 5.0], "RPBE": [1.3, 1.36, -1.6, 0.9, 2.7], "bonds_at_the_saddle": "Si–I 2.98 Å", "log10_prefactor": 12.9}, {"step": "SiI3* + I* → SiI4*, with no saddle by assumption", "times": "3", "note": "Many starts of SiI4* fell apart as they relaxed on the learned potential PET-MAD, so the simulation lets it split and rejoin with no saddle, beside any path that has one. DFT didn't test that.", "reaction_energy_eV": {"rev-vdW-DF2": 0.57, "r²SCAN+rVV10": 0.5, "optB88-vdW": 0.55, "RPBE": 0.38}}, {"step": "SiI4* → SiI4(g)", "times": "3", "rev-vdW-DF2": [2.72, 2.72, -10.9, -6.0, -2.6], "r²SCAN+rVV10": [2.64, 2.64, -10.1, -5.3, -2.1], "optB88-vdW": [2.67, 2.67, -10.4, -5.6, -2.3], "RPBE": [0.74, 0.74, 10.2, 11.4, 12.2], "log10_prefactor": 17.9}, {"step": "2 H* → H2*", "times": "6", "note": "Its top is the highest of several saddles.", "rev-vdW-DF2": [1.01, 1.18, 2.1, 4.3, 6.0], "r²SCAN+rVV10": [1.17, 1.29, 0.9, 3.4, 5.2], "optB88-vdW": [0.96, 1.14, 2.5, 4.7, 6.3], "RPBE": [0.86, 1.11, 2.8, 5.0, 6.5], "bonds_at_the_saddle": "H–H 0.76 Å", "log10_prefactor": 14.8}, {"step": "H2* → H2(g)", "times": "6", "rev-vdW-DF2": [0.06, 0.06, 11.4, 11.4, 11.3], "r²SCAN+rVV10": [0.05, 0.05, 11.5, 11.4, 11.4], "optB88-vdW": [0.07, 0.07, 11.3, 11.2, 11.2], "RPBE": [-0.01, 0.0, 12.2, 12.0, 11.8], "log10_prefactor": 11.9}]}]}, "competing_reactions": {"fastest_steps_of_each_reactant_and_ligand": {"MoH2Cp2*": [{"step": "MoH2Cp2* → MoHCp2* + H*", "rev-vdW-DF2": [-0.84, 0.23, 11.7, 12.1, 12.4], "r²SCAN+rVV10": [-0.91, 0.25, 11.6, 12.0, 12.3], "optB88-vdW": [-0.7, 0.22, 11.9, 12.2, 12.5], "RPBE": [-0.79, 0.0, 13.0, 13.1, 13.1], "bonds_at_the_saddle": "Mo–H 2.42 Å", "log10_prefactor": 14.2}, {"step": "MoH2Cp2* → MoH2(Cp)* + (Cp)*", "values": "as above"}, {"step": "MoH2Cp2* → MoH2(cyclo[CCHCHCHCH])(Cp)* + H*", "rev-vdW-DF2": [-0.93, 0.76, 5.7, 6.9, 7.7], "r²SCAN+rVV10": [-0.9, 0.82, 5.1, 6.4, 7.3], "optB88-vdW": [-0.79, 0.89, 4.3, 5.8, 6.8], "RPBE": [-0.53, 0.91, 4.1, 5.6, 6.6], "bonds_at_the_saddle": "C–H 1.30 Å", "log10_prefactor": 13.6}, {"step": "MoH2Cp2* → MoH2Cp2(g)", "rev-vdW-DF2": [1.57, 1.57, 1.7, 4.5, 6.4], "r²SCAN+rVV10": [1.71, 1.71, 0.3, 3.3, 5.4], "optB88-vdW": [1.64, 1.64, 0.9, 3.9, 5.9], "RPBE": [-0.1, 0.0, 13.0, 13.1, 13.1], "log10_prefactor": 18.3}], "SiH2I2*": [{"step": "SiH2I2* → SiHI2* + H*, with no saddle by assumption", "values": "as above"}, {"step": "SiH2I2* → SiH2I* + I*", "rev-vdW-DF2": [-0.87, 0.44, 8.2, 9.1, 9.6], "r²SCAN+rVV10": [-0.95, 0.45, 8.2, 9.0, 9.6], "optB88-vdW": [-0.92, 0.46, 8.0, 8.9, 9.5], "RPBE": [-1.18, 0.43, 8.4, 9.2, 9.7], "bonds_at_the_saddle": "Si–I 3.46 Å", "log10_prefactor": 13.0}, {"step": "SiH2I2* → SiHI2* + H*", "note": "In DFT further bonds parted beyond its top.", "rev-vdW-DF2": [-0.4, 0.85, 5.2, 6.6, 7.6], "r²SCAN+rVV10": [-0.47, 0.97, 3.9, 5.6, 6.7], "optB88-vdW": [-0.44, 0.89, 4.7, 6.2, 7.3], "RPBE": [-0.8, 0.88, 4.9, 6.3, 7.4], "bonds_at_the_saddle": "Si–H 1.99 Å", "log10_prefactor": 14.1}, {"step": "SiH2I2* → SiH2I2(g)", "rev-vdW-DF2": [2.07, 2.07, -3.8, -0.1, 2.4], "r²SCAN+rVV10": [2.1, 2.1, -4.2, -0.4, 2.2], "optB88-vdW": [1.99, 1.99, -2.9, 0.6, 3.0], "RPBE": [0.53, 0.53, 12.6, 13.1, 13.1], "log10_prefactor": 18.1}], "(Cp)*": [{"step": "(Cp)* → cyclo[CCHCHCHCH]* + H*", "rev-vdW-DF2": [-0.32, 0.71, 7.0, 8.1, 8.9], "r²SCAN+rVV10": [-0.43, 0.77, 6.3, 7.5, 8.4], "optB88-vdW": [-0.31, 0.78, 6.2, 7.4, 8.3], "RPBE": [-0.31, 0.96, 4.3, 5.9, 7.0], "bonds_at_the_saddle": "C–H 1.70 Å", "log10_prefactor": 14.3}, {"step": "(Cp)* → CHCHCHCHCH*", "rev-vdW-DF2": [-0.35, 0.64, 6.7, 7.8, 8.6], "r²SCAN+rVV10": [-0.34, 0.67, 6.4, 7.5, 8.4], "optB88-vdW": [-0.31, 0.67, 6.4, 7.5, 8.4], "RPBE": [0.0, 0.82, 4.8, 6.2, 7.3], "bonds_at_the_saddle": "C–C 2.09 Å", "log10_prefactor": 13.4}]}, "the_precursor_alone": {"about": "One dose and purge of the precursor on the clean face at 400 °C, in rev-vdW-DF2's simulation.", "gases_given_off_less_taken_up_per_nm2": {"H2(g)": 5.2, "MoH2Cp2(g)": -1.8, "CpH(g)": 0.014, "C2H2(g)": 0.0096}, "left_on_each_nm2": {"CCHCHCC*": 1.8, "Mo(cyclo[CCHCHCHCH])*": 1.3, "Mo(Cp)*": 0.58}, "one_of_its_routes": "MoH2Cp2(g) → Mo(Cp)* + CCHCHCC* + 5/2 H2(g)", "steps": [{"step": "MoH2Cp2(g) → MoH2Cp2*", "values": "as above"}, {"step": "MoH2Cp2* → MoHCp2* + H*", "values": "as above"}, {"step": "MoHCp2* → MoH(Cp)* + (Cp)*", "rev-vdW-DF2": [-0.97, 0.49, 7.7, 8.6, 9.3], "r²SCAN+rVV10": [-0.98, 0.54, 7.1, 8.2, 8.9], "optB88-vdW": [-0.98, 0.44, 8.2, 9.0, 9.6], "RPBE": [-1.0, 0.55, 7.0, 8.1, 8.8], "bonds_at_the_saddle": "Mo–C 2.89 Å", "log10_prefactor": 12.9}, {"step": "MoH(Cp)* → Mo(Cp)* + H*", "values": "as above"}, {"step": "(Cp)* → cyclo[CCHCHCHCH]* + H*", "values": "as above"}, {"step": "cyclo[CCHCHCHCH]* → CHCHCHCHC*", "rev-vdW-DF2": [0.01, 1.0, 2.8, 4.5, 5.8], "r²SCAN+rVV10": [0.04, 1.14, 1.3, 3.3, 4.7], "optB88-vdW": [0.02, 1.06, 2.1, 4.0, 5.3], "RPBE": [0.14, 1.17, 1.0, 3.0, 4.5], "bonds_at_the_saddle": "C–C 1.85 Å", "log10_prefactor": 13.3}, {"step": "CHCHCHCHC* → CCHCHCHC* + H*", "rev-vdW-DF2": [-0.33, 0.7, 7.5, 8.7, 9.5], "r²SCAN+rVV10": [-0.46, 0.73, 7.2, 8.4, 9.3], "optB88-vdW": [-0.25, 0.69, 7.6, 8.7, 9.5], "RPBE": [-0.17, 0.51, 9.5, 10.3, 10.9], "bonds_at_the_saddle": "C–H 1.66 Å", "log10_prefactor": 14.8}, {"step": "CCHCHCHC* → CCHCHCC* + H*", "rev-vdW-DF2": [0.53, 1.5, -0.5, 2.1, 3.9], "r²SCAN+rVV10": [0.65, 1.65, -2.1, 0.8, 2.8], "optB88-vdW": [0.47, 1.49, -0.4, 2.2, 4.0], "RPBE": [0.55, 1.44, 0.1, 2.6, 4.3], "bonds_at_the_saddle": "C–H 1.83 Å", "log10_prefactor": 15.2}, {"step": "2 H* → H2*", "times": "5/2", "values": "as above"}, {"step": "H2* → H2(g)", "times": "5/2", "values": "as above"}]}, "by_thermodynamics": {"about": "Each reactant's most favourable overall reaction by itself or with the film, whatever its rate, among the calculated solids and this network's gases, by rev-vdW-DF2's free energy at 300 °C.", "MoH2Cp2": {"reaction": "18/7 Mo5Si3(s) + MoH2Cp2(g) → 27/7 MoSi2(s) + 10 MoC(s) + 6 H2(g)", "electronic energy, and free energy at 200, 300 and 400 °C with each gas at 1 bar, in eV": {"rev-vdW-DF2": [-3.49, -6.98, -7.43, -7.9], "r²SCAN+rVV10": [-2.57, -6.07, -6.51, -6.99], "optB88-vdW": [-3.09, -6.59, -7.04, -7.51], "RPBE": [0.17, -3.33, -3.78, -4.25]}, "agreement": "The functionals agree on the sign at 300 °C, where they differ by up to 3.65 eV, or 59% of its mean size."}, "SiH2I2": {"reaction": "1/14 Mo5Si3(s) + SiH2I2(g) → 5/14 MoSi2(s) + 1/2 SiI4(g) + H2(g)", "electronic energy, and free energy at 200, 300 and 400 °C with each gas at 1 bar, in eV": {"rev-vdW-DF2": [-0.38, -0.55, -0.57, -0.6], "r²SCAN+rVV10": [-0.36, -0.52, -0.55, -0.58], "optB88-vdW": [-0.28, -0.44, -0.47, -0.5], "RPBE": [-0.21, -0.38, -0.4, -0.43]}, "agreement": "The functionals agree on the sign at 300 °C, where they differ by up to 0.17 eV, or 34% of its mean size."}}, "decomposition_in_the_gas": {"method": "Single points in Gaussian bases in our DFT code, on PBE0-D3(BJ) structures, for the single steps that a search with the learned potential OrbMol-v2 found likeliest. Saddles have transition-state theory's rates, and bonds that break without one a ceiling, from rejoining at every collision. The rates are for 10 Pa of the vapour in 100 Pa of N2, and are forward ones alone, so less is lost where the products rejoin. Surfaces, chains and routes of several steps aren't counted, and can be far faster. Against 5 measured rates of silanes' and aluminium alkyls' eliminations at high pressure, the rates were off by a mean factor of 18.1 in ωB97M-V, 19.8 in PBE0-D3(BJ) and 86.0 in r²SCAN-D4. As free-energy barriers, in ωB97M-V, 8 differences between them of over 0.2 eV (0.68 on average) were 29% off, and 100% had the right sign. So ωB97M-V missed our pass mark (tenfold, with differences under 50% off and 85% right in sign). No transition metal's rate was checked, nor the slowing at low pressure. These rates aren't in the simulation.", "MoH2Cp2": {"fastest_at_400_°C": "MoH2Cp2 → MoCp2 + H2", "doubts": ["Some of these results are doubtful; see the notes after them."], "log10 of a ceiling on the calculated channels' forward rate per second at 200, 300 and 400 °C": {"ωB97M-V": [-1.3, 1.6, 3.7], "PBE0-D3(BJ)": [-1.9, 1.2, 3.3], "r²SCAN-D4": [-2.4, 0.8, 3.0], "ωB97M(2)": [-4.0, -0.6, 1.8]}, "notes_on_the_results": {"doubts": ["The fastest channel, MoH2Cp2 → MoCp2 + H2, needs a change of spin, so its real rate may be lower by many powers of ten.", "CCSD(T)'s barrier of MoH2Cp2 → MoCp2 + H2 isn't given, as its restricted orbitals can't hold opposed spins."]}}, "SiH2I2": {"fastest_at_400_°C": "SiH2I2 → SiHI + HI", "log10 of the calculated channels' forward rate per second at 200, 300 and 400 °C": {"ωB97M-V": [-13.2, -8.7, -5.7], "PBE0-D3(BJ)": [-14.2, -9.5, -6.2], "r²SCAN-D4": [-14.1, -9.3, -6.1], "ωB97M(2)": [-13.8, -9.3, -6.1], "CCSD(T)": [-13.5, -9.0, -5.8]}}}}, "simulated_growth": {"about": "Simulated every 25 °C. Growth is the metal's atoms a nm² in the last cycle, and counts from 0.15. It's unlimited, as in chemical vapour deposition, if it's over 30 or if a dose of the precursor by itself still deposits over a quarter as much after 200 to 1,900 s of it, on the shared steps, which lack any traps or routes that this cycle's add. That deposit may then still be changing, by tenfold or more. What one reactant deposits otherwise is named at about that share, and etching is a net loss of the metal. Such rates assume an endless supply of gas. Self-limited growth needn't be saturated, since the cycle may clear the residues that stop a reactant by itself. A window is where growth is self-limited, the metal's share of the deposit is within 9 at.% of the film's, the precursor doesn't go on depositing with its residues, and no foreign solid is named. One is named only if it's favoured at the end of every dose (in unlimited growth, of the precursor's), among the elements and the incomplete set of compounds, nearly all binary, that were calculated. The face also has to hold over one atom a nm² of each of its foreign elements, even if only in whole ligands, so a solid may be favoured within a window too. Of several, the one that gains most for each of its atoms is named, though another may be more stable. All four functionals put every checked deposition from a halide, a carbonyl or RuO4 too far uphill, by about half of its enthalpy's mean size, so a lack of growth, or etching, may be false even where they agree.", "doubt": "The precursor's carbon has no sink in the model's main runs, so any that stays shuts the face, and limits the growth by assumption. A lack of deposition by the precursor alone, or a window's upper end, is therefore no sign that it's stable. In the other limit, if its carbon can also become graphite with no barrier, which may be too easy, the precursor alone first goes on depositing at 625 °C in rev-vdW-DF2. Only bare C atoms and chains become graphite, so any other fragments can jam the face, and delay that by over 100 K. ", "rev-vdW-DF2": {"outcomes": {"50 to 100 °C": "no growth of Mo5Si3", "125 to 550 °C": "no growth of Mo5Si3, with solid SiC favoured", "575 to 650 °C": "no growth of Mo5Si3, with solid C favoured"}, "°C": [100, 150, 200, 250, 300, 350, 400], "Mo in a cycle": [0, 0, 0, 0, 0, 0, 0], "Si in a cycle": [0, 0, 0, 0, 0, 0, 0], "Mo from the precursor alone, with no sink for its carbon": [0, 0, 0, 0, 0, 0, 0], "Mo from the precursor alone, if its residues can form solids, and its carbon graphite, with no barrier": [0, 0, 0, 0, 0, 0, 0], "still_changing_in_the_last_cycle": "550 to 575 °C", "C left in broken ligands by its first dose": [7.5, 8.4, 8.8, 9.3, 10, 12, 15], "at_400_°C_where_the_cycles_give_no_growth": {"left_on_each_nm2": {"Si*": 18, "Mo(cyclo[CCHCHCHCH])*": 1.5, "CCC*": 1.1, "CCHCHCC*": 1.1}, "most_limiting_step": "Mo(cyclo[CCHCHCHCH])* → Mo* + cyclo[CCHCHCHCH]*, in the dose and purge of SiH2I2. Its barrier on the bare face is 2.64 eV. Made ten times faster both ways, it raises the growth a few cycles later from 4.6e-06 to 4.5e-05, the most of 37 tried that pile up no residue. Over the last 20 of 200 more cycles the mean growth is 4.4e-05 with that haste, and 5.2e-06 without. It makes a bare adatom, which real growth may not need."}}, "r²SCAN+rVV10": {"outcomes": {"50 to 125 °C": "no growth of Mo5Si3", "150 to 625 °C": "no growth of Mo5Si3, with solid SiC favoured", "650 °C": "no growth of Mo5Si3, with solid C favoured"}, "°C": [100, 150, 200, 250, 300, 350, 400], "Mo in a cycle": [0, 0, 0, 0, 0, 0, 0], "Si in a cycle": [0, 0, 0, 0, 0, 0, 0], "Mo from the precursor alone, with no sink for its carbon": [0, 0, 0, 0, 0, 0, 0], "Mo from the precursor alone, if its residues can form solids, and its carbon graphite, with no barrier": [0, 0, 0, 0, 0, 0, 0], "still_changing_in_the_last_cycle": "75 and 650 °C", "C left in broken ligands by its first dose": [6.4, 7.6, 8.1, 8.4, 9.1, 10, 12], "at_400_°C_where_the_cycles_give_no_growth": {"left_on_each_nm2": {"Si*": 15, "CCHCHCC*": 1.7, "Mo(Cp)*": 1.3, "Mo(cyclo[CCHCHCHCH])*": 0.78}, "most_limiting_step": "Mo(cyclo[CCHCHCHCH])* → Mo* + cyclo[CCHCHCHCH]*, in the dose and purge of MoH2Cp2. Its barrier on the bare face is 2.92 eV. Made ten times faster both ways, it raises the growth a few cycles later from 1.3e-08 to 1.3e-07, the most of 55 tried that pile up no residue. Over the last 20 of 200 more cycles the mean growth is 1.4e-07 with that haste, and 1.4e-08 without. It makes a bare adatom, which real growth may not need."}}, "optB88-vdW": {"outcomes": {"50 to 75 °C": "no growth of Mo5Si3", "100 to 525 °C": "no growth of Mo5Si3, with solid SiC favoured", "550 to 650 °C": "no growth of Mo5Si3, with solid C favoured"}, "°C": [100, 150, 200, 250, 300, 350, 400], "Mo in a cycle": [0, 0, 0, 0, 0, 0, 0], "Si in a cycle": [0, 0, 0, 0, 0, 0, 0], "Mo from the precursor alone, with no sink for its carbon": [0, 0, 0, 0, 0, 0, 0], "Mo from the precursor alone, if its residues can form solids, and its carbon graphite, with no barrier": [0, 0, 0, 0, 0, 0, 0], "still_changing_in_the_last_cycle": "525 °C", "C left in broken ligands by its first dose": [6.2, 7.6, 8.2, 8.7, 9.7, 10, 13], "at_400_°C_where_the_cycles_give_no_growth": {"left_on_each_nm2": {"Si*": 14, "CCHCHCC*": 1.6, "Mo(Cp)*": 1.1, "Mo(cyclo[CCHCHCHCH])*": 0.91}, "most_limiting_step": "Mo(cyclo[CCHCHCHCH])* → Mo* + cyclo[CCHCHCHCH]*, in the dose and purge of MoH2Cp2. Its barrier on the bare face is 2.50 eV. Made ten times faster both ways, it raises the growth a few cycles later from 2.3e-05 to 0.00023, the most of 37 tried that pile up no residue. Over the last 20 of 200 more cycles the mean growth is 0.00022 with that haste, and 2.4e-05 without. It makes a bare adatom, which real growth may not need."}}, "RPBE": {"outcomes": {"50 to 75 °C": "no growth of Mo5Si3", "100 °C": "no growth of Mo5Si3, with solid C favoured", "125 to 150 °C": "no growth of Mo5Si3, with solid SiC favoured", "175 to 650 °C": "no growth of Mo5Si3, with solid C favoured"}, "°C": [100, 150, 200, 250, 300, 350, 400], "Mo in a cycle": [0, 0, 0, 0, 0, 0, 0], "Si in a cycle": [0.042, 0, 0, 0, 0, 0, 0], "Mo from the precursor alone, with no sink for its carbon": [0, 0, 0, 0, 0, 0, 0], "Mo from the precursor alone, if its residues can form solids, and its carbon graphite, with no barrier": [0, 0, 0, 0, 0, 0, 0], "still_changing_in_the_last_cycle": "600 to 625 °C", "C left in broken ligands by its first dose": [0.032, 0.061, 0.1, 0.17, 0.26, 0.36, 0.49], "at_400_°C_where_the_cycles_give_no_growth": {"left_on_each_nm2": {"Si*": 12, "CCC*": 1.9, "Mo(Cp)*": 1.5, "Mo(cyclo[CCHCHCHCH])*": 0.054}, "most_limiting_step": "The face is still slowly filling with C, of which the doses remove less than they bring."}}, "rev-vdW-DF2, if every adsorbate crowds every other": {"50 to 150 °C": "no growth of Mo5Si3", "175 to 450 °C": "no growth of Mo5Si3, with solid SiC favoured", "475 to 650 °C": "no growth of Mo5Si3, with solid C favoured"}, "rev-vdW-DF2, if a metal atom can join or leave the film with one halogen, as at a kink": {"50 to 100 °C": "no growth of Mo5Si3", "125 to 550 °C": "no growth of Mo5Si3, with solid SiC favoured", "575 to 650 °C": "no growth of Mo5Si3, with solid C favoured"}}, "one_simulated_cycle": {"about": "Cycle 100 of rev-vdW-DF2's simulation at 400 °C, on each nm². Only the largest amounts are given.", "doses": [{"dose": "MoH2Cp2", "gases_given_off_less_taken_up": {"H2(g)": 0.1}, "left_after_its_purge": {"Si*": 18, "Mo(cyclo[CCHCHCHCH])*": 1.7, "CCC*": 1.1, "CCHCHCC*": 1.1, "Mo(Cp)*": 0.46}, "change_in_solids": {}}, {"dose": "SiH2I2", "gases_given_off_less_taken_up": {"SiH2I2(g)": -3.4, "SiI2(g)": 3.4, "H2(g)": 3.3}, "left_after_its_purge": {"Si*": 18, "Mo(cyclo[CCHCHCHCH])*": 1.5, "CCC*": 1.1, "CCHCHCC*": 1.1, "Mo(Cp)*": 0.66}, "change_in_solids": {}}]}, "simulated_window_up_to_400_°C": {"rev-vdW-DF2": "none", "r²SCAN+rVV10": "none", "optB88-vdW": "none", "RPBE": "none", "agreement": "No functional has one.", "rev-vdW-DF2, if every adsorbate crowds every other": "none", "rev-vdW-DF2, if a metal atom can join or leave the film with one halogen, as at a kink": "none"}}